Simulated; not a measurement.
{"formula": "K2Te2", "space_group": "P-62m", "property": "electronic permittivity and Born charges", "method": {"name": "HSE06 perturbation theory, with the ions held, on the structure from r²SCAN+rVV10", "program": "dft", "known_error": "In our tests of HSE06 on 19 crystals without moments, the electronic permittivity was typically 2% from the measured one, and at worst 35% too low."}, "notes": ["The structure's stability wasn't tested in HSE06.", "The values leave out spin–orbit coupling.", "The remaining notes are on the crystal's structure and ground state.", "A real form can lie above another if it is made at high pressure or temperature. DFT can also misrank two forms, as r²SCAN puts rutile above anatase, and hcp Co above bcc.", "With spin–orbit coupling a gap in r²SCAN+rVV10 is usually too narrow, so it needn't be nearer the real one than the gap without."], "caution": "Some of these results are doubtful; see the notes after them.", "values": {"electronic_permittivity": null, "refractive_index": null, "principal_refractive_indices": null, "birefringence": null, "reflectance_below_the_gap": null, "electronic_polarisability_Å3_per_formula_unit": null, "electronic_permittivity_tensor": null, "born_charges_e": null}, "structure": {"cell": {"a": 9.464, "c": 6.473}, "sites": [["K", "3f", 0.3198, 0, 0], ["K", "3g", 0.6536, 0, 0.5], ["Te", "2e", 0, 0, 0.284], ["Te", "4h", "1/3", "2/3", 0.2172]], "relaxed_in": "r²SCAN+rVV10", "starting_structure": "a calculated one from the Materials Project"}, "ground_state": {"method": "r²SCAN+rVV10", "program": "dft", "energy_above_hull_meV_per_atom": 22, "magnetic_order": "none"}, "notes_on_the_results": {"notes": ["Those differ slightly, which adds to the error of any difference between the runs, and can by itself fail a check.", "The numbers that follow are only as calculated, and are too unsure to count as results. The response to a field didn't converge with the k-points of our usual mesh, and no finer one was run.", "Electronic permittivity ε∞, with the ions held: 3.13 in the plane of a and b and 6.08 along c, with a mean of 4.11. Well below the gap and above the vibrations, the mean gives a refractive index of 2.027, and the birefringence is 0.697, with the higher index for a field along c.", "Born charges in e, as means over directions: K1 +1.03, K2 +1.13, Te1 −1.08, Te2 −1.08.", "Where the gap without exact exchange is narrow or closed, as it is here, HSE06's electronic permittivity can be far off.", "The remaining notes are on the crystal's structure and ground state.", "The crystal lies 22 meV per atom above another structure of this formula, one built by analogy with a form of RbTe, in space group Pbam.", "In r²SCAN+rVV10, a gap as narrow as this crystal's is often half the real one, or less."]}, "run_times": {"this_property": ["HSE06 single point (12 atoms, 36 k-points): 53 s on 16 vCPUs (Intel Xeon).", "HSE06 DFPT permittivity and Born charges with their ground state (12 atoms, 36 k-points): 10 min on 32 vCPUs (Intel Xeon).", "r²SCAN DFPT permittivity and Born charges with their ground state (12 atoms, 36 k-points): 74 s on 16 vCPUs (Intel Xeon).", "r²SCAN DFPT permittivity and Born charges with their ground state (12 atoms, 80 k-points, 324-point k-mesh for the density and further k-points of its own for the field's response): 4.2 min on 16 vCPUs (Intel Xeon).", "Together these used 7.3 vCPU-hours."]}}